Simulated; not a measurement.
{"material": "LaOs₂ on AlGaAs₂(110)", "family": "metallic compounds on III–V and II–VI semiconductors", "design": {"semiconductor": "AlGaAs2", "face": "(110)", "contact": "LaOs2"}, "name": "LaOs₂ on AlGaAs₂(110)", "semiconductor": "AlGaAs2", "semiconductor_face": "(110)", "contact": "LaOs2", "contact_structure": "relaxed from COD 1537874", "contact_space_group": "Fd-3m", "spin": "none, so any magnetic order is left out", "terminating_element": null, "segregated_element": null, "method": "Periodic cells of alternating semiconductor and contact, each with two interfaces and its own orientation of the contact, which takes the strain. The learned potential PET-MAD chose each cell's endings and arrangement. Our DFT code then relaxed all but the semiconductor's middle in r²SCAN (PAW, 480 eV). A barrier joins r²SCAN's Fermi level to the bulk's HSE06 band edges through the electrostatic potential in that middle, with spin–orbit coupling in the valence edge. It and the interface energy are means of the cell's two interfaces. The interface energy is against the bulk semiconductor and the strained contact, whose strain energy is the learned potential's, at the chemical potentials given, which are in the middle of any range that is left free, and against the pure element for any added atoms. That with no reservoir has each cell at the potentials that favour it least, of those that the two crystals allow with the difference between the two mixed elements held as given. A relaxation has settled once its forces are under 0.12 eV/Å and the next step promises under 0.03 eV, or once they are under 0.35 eV/Å and two steps have gained under 0.03 eV.", "check_against_measurements": {"summary": "This method failed its comparison with measurements on such contacts. Against 47 published barriers of cleanly laid contacts on III–V crystals, nearly all pure metals and two on an antimony-covered face, it was 0.30 eV off (root mean square), and 0.19 eV too low on average. The difference between two contacts on one crystal was 0.22 eV off, which is worse than the 0.17 eV of predicting none, though the difference between two semiconductors under one metal did beat that. These compounds, the ordered alloys and interface energies are unchecked. So these values are this method's, and aren't known to be a real contact's.", "properties": {}}, "notes": ["arsenic's chemical potential is against its layers as r²SCAN relaxed them, which lie much further apart than in grey arsenic", "every interface is clean and at 0 K; the search lets the outer 3 to 4 Å of each crystal mix, which for a reactive metal can take up most or all of the contact, as that may be only 11 Å thick", "the search is short and can miss the lowest arrangement, and the barriers have no image lowering or band bending", "the k-mesh is shifted to leave out the zone's centre, so states at a band's very edge aren't sampled; a negative barrier means that the Fermi level lies in the band, and its size is rough", "VASP supplied the band edges' small steps from the k-mesh to the true extrema, and the spin–orbit shift", "the two mixed elements' chemical potentials differ as the energies of formation of AlAs and GaAs do, or as nearly as the contact allows", "AlGaAs₂ is an ordered crystal, which stands for the alloy with equal parts", "a parent compound's calculated gap is 0.2 to 0.4 eV too narrow, so this crystal's is probably narrower than the real alloy's"], "caution": "Some of these results are doubtful; see the notes after them.", "electron_barrier_eV": 1.02, "hole_barrier_eV": 0.72, "hse06_band_gap_eV": 1.74, "interface_energy_J_per_m2": -1.03, "interface_energy_with_no_reservoir_J_per_m2": -0.76, "values_are": "means over the cells", "cells_without_a_result": 0, "barrier_standard_error_eV": 0.31, "barrier_standard_error_is": "from the difference between a cell's two interfaces", "chemical_potentials_against_the_elements_eV": {"Al": -0.79, "Ga": -0.45, "As": -0.45, "La": -0.05, "Os": -0.02}, "cells": [{"contact_face": "(110)", "contact_strains_percent": [4.0, 3.8], "area_angstrom2": 45.5, "formula": "Al11As26Ga12La15Os22", "electron_barrier_eV": 1.02, "hole_barrier_eV": 0.72, "interface_energy_J_per_m2": -1.03, "rough_electron_barriers_at_the_semiconductors_upper_and_lower_faces_from_the_field_in_its_middle_eV": [0.71, 1.33], "depth_of_the_deepest_atom_whose_bonding_differs_from_the_bulks_angstrom": 4.0, "k_mesh": [6, 4, 1], "largest_force_eV_per_angstrom": 0.109, "relaxation_settled": true, "thickest_mixed_layer_angstrom": 2.8, "contact_atoms": 37, "contact_atoms_over_3.6_angstrom_from_the_semiconductors": 22, "structure_from_the_learned_potential": {"lattice_angstrom": [[0.0, 5.667, 0.0], [-8.029, 0.0, 0.0], [-2.623, -2.512, 42.721]], "species": ["Os", "Os", "La", "La", "Os", "Os", "Os", "La", "Os", "As", "La", "Ga", "As", "La", "As", "As", "Ga", "Al", "Al", "As", "As", "Ga", "As", "Ga", "As", "Al", "Al", "As", "As", "Ga", "As", "Ga", "As", "Al", "Al", "As", "As", "Ga", "As", "Ga", "As", "Al", "Al", "As", "As", "Ga", "As", "Ga", "As", "As", "Al", "As", "Al", "Ga", "As", "As", "Ga", "La", "La", "As", "Al", "As", "La", "La", "Os", "Os", "Os", "Os", "Os", "Os", "La", "La", "Os", "Os", "Os", "Os", "La", "La", "Os", "Os", "Os", "Os", "La", "La", "Os", "Os"], "cartesian_positions_angstrom": [[-5.226, 6.214, -16.845], [-5.185, 3.17, -16.872], [-0.12, 4.644, -16.69], [-2.206, 1.832, -16.4], [-3.448, 4.688, -16.142], [-6.99, 1.776, -15.609], [-0.467, 0.576, -13.888], [-5.754, 4.554, -14.125], [-2.26, 4.645, -14.004], [-0.417, 3.067, -13.732], [-3.224, 1.76, -12.612], [-6.535, 1.596, -12.559], [-3.664, 4.54, -11.964], [-0.506, 4.764, -10.946], [-6.18, 1.288, -10.128], [-1.812, 1.625, -10.028], [-3.913, 0.285, -9.841], [-6.091, 2.823, -8.089], [-1.95, 2.886, -7.962], [-4.022, 4.257, -8.047], [-8.015, 4.307, -8.034], [-4.015, 0.0, -6.022], [-6.022, 1.422, -6.022], [0.0, 0.0, -6.022], [-2.007, 1.422, -6.022], [-6.022, 2.833, -4.015], [-2.007, 2.833, -4.015], [-4.015, 4.245, -4.015], [0.0, 4.245, -4.015], [-4.015, 0.0, -2.007], [-6.022, 1.422, -2.007], [0.0, 0.0, -2.007], [-2.007, 1.422, -2.007], [-6.022, 2.833, 0.0], [-2.007, 2.833, 0.0], [-4.015, 4.245, 0.0], [0.0, 4.245, 0.0], [-4.015, 0.0, 2.007], [-6.022, 1.422, 2.007], [0.0, 0.0, 2.007], [-2.007, 1.422, 2.007], [-6.022, 2.833, 4.015], [-2.007, 2.833, 4.015], [-4.015, 4.245, 4.015], [0.0, 4.245, 4.015], [-4.015, 0.0, 6.022], [-6.022, 1.422, 6.022], [0.0, 0.0, 6.022], [-2.007, 1.422, 6.022], [-8.022, 4.277, 8.05], [-1.957, 2.876, 7.949], [-4.029, 4.205, 8.129], [-6.082, 2.795, 8.046], [-3.94, 5.856, 9.966], [-1.914, 1.561, 9.946], [-6.166, 1.39, 10.069], [-0.08, 5.312, 10.321], [-4.15, 2.85, 11.616], [-0.197, 2.004, 12.39], [-3.36, 5.62, 12.607], [-1.288, 4.914, 13.822], [-5.881, 2.272, 14.079], [-5.188, 5.061, 15.051], [-2.86, 2.119, 15.301], [-7.952, 0.83, 15.336], [-7.954, 3.44, 15.342], [-1.628, 4.996, 16.495], [-5.977, 2.17, 16.624], [-3.866, 0.63, 17.866], [-3.865, 3.696, 17.864], [-6.861, 4.996, 17.938], [-0.856, 2.164, 18.06], [-5.598, 2.158, 19.061], [-1.944, 4.991, 19.107], [-7.829, 0.665, 20.619], [-7.836, 3.654, 20.622], [-2.829, 2.153, 20.625], [-4.806, 4.991, 20.582], [-1.69, 4.979, 21.736], [-6.091, 2.161, 21.64], [-3.725, 3.709, 23.285], [-3.732, 0.614, 23.284], [-6.821, 4.997, 23.296], [-0.822, 2.15, 23.289], [-5.45, 2.156, 24.149], [-1.946, 4.987, 24.584]]}, "structure_relaxed_in_r2scan": {"lattice_angstrom": [[0.0, 5.667, 0.0], [-8.029, 0.0, 0.0], [-2.711, -2.203, 42.796]], "species": ["Os", "Os", "La", "La", "Os", "Os", "Os", "La", "Os", "As", "La", "Ga", "As", "La", "As", "As", "Ga", "Al", "Al", "As", "As", "Ga", "As", "Ga", "As", "Al", "Al", "As", "As", "Ga", "As", "Ga", "As", "Al", "Al", "As", "As", "Ga", "As", "Ga", "As", "Al", "Al", "As", "As", "Ga", "As", "Ga", "As", "As", "Al", "As", "Al", "Ga", "As", "As", "Ga", "La", "La", "As", "Al", "As", "La", "La", "Os", "Os", "Os", "Os", "Os", "Os", "La", "La", "Os", "Os", "Os", "Os", "La", "La", "Os", "Os", "Os", "Os", "La", "La", "Os", "Os"], "cartesian_positions_angstrom": [[-5.194, 5.989, -16.921], [-5.086, 3.088, -16.872], [-0.063, 4.544, -16.748], [-2.156, 1.696, -16.513], [-3.354, 4.596, -16.032], [-6.831, 1.773, -15.665], [-0.31, 0.646, -14.064], [-5.687, 4.628, -14.105], [-2.056, 4.704, -13.97], [-0.283, 3.071, -13.698], [-3.145, 1.77, -12.683], [-6.45, 1.725, -12.564], [-3.553, 4.536, -11.946], [-0.446, 4.744, -10.904], [-6.243, 1.276, -10.094], [-1.837, 1.589, -10.019], [-3.966, 0.283, -9.861], [-6.081, 2.819, -8.088], [-1.966, 2.881, -7.976], [-4.029, 4.26, -8.053], [-8.012, 4.298, -8.017], [-4.015, 0.0, -6.022], [-6.022, 1.422, -6.022], [0.0, 0.0, -6.022], [-2.007, 1.422, -6.022], [-6.022, 2.833, -4.015], [-2.007, 2.833, -4.015], [-4.015, 4.245, -4.015], [0.0, 4.245, -4.015], [-4.015, 0.0, -2.007], [-6.022, 1.422, -2.007], [0.0, 0.0, -2.007], [-2.007, 1.422, -2.007], [-6.022, 2.833, 0.0], [-2.007, 2.833, 0.0], [-4.015, 4.245, 0.0], [0.0, 4.245, 0.0], [-4.015, 0.0, 2.007], [-6.022, 1.422, 2.007], [0.0, 0.0, 2.007], [-2.007, 1.422, 2.007], [-6.022, 2.833, 4.015], [-2.007, 2.833, 4.015], [-4.015, 4.245, 4.015], [0.0, 4.245, 4.015], [-4.015, 0.0, 6.022], [-6.022, 1.422, 6.022], [0.0, 0.0, 6.022], [-2.007, 1.422, 6.022], [-8.017, 4.26, 8.013], [-1.952, 2.856, 7.985], [-4.029, 4.205, 8.112], [-6.083, 2.772, 8.07], [-3.952, 5.871, 9.931], [-1.905, 1.53, 9.982], [-6.171, 1.389, 10.096], [-0.069, 5.171, 10.318], [-4.142, 2.83, 11.705], [-0.238, 1.683, 12.522], [-3.341, 5.601, 12.667], [-1.481, 4.603, 14.005], [-5.876, 2.101, 14.165], [-5.042, 4.881, 15.248], [-2.858, 1.928, 15.399], [-8.023, 0.488, 15.415], [-7.823, 3.285, 15.431], [-1.691, 4.819, 16.598], [-6.048, 2.015, 16.691], [-3.806, 0.597, 17.954], [-3.914, 3.434, 17.988], [-6.869, 4.902, 18.092], [-0.85, 2.065, 18.151], [-5.668, 2.129, 19.178], [-2.044, 4.956, 19.164], [-7.951, 0.609, 20.734], [-7.78, 3.563, 20.642], [-2.839, 2.211, 20.728], [-4.828, 5.014, 20.687], [-1.79, 5.114, 21.838], [-6.049, 2.179, 21.754], [-3.898, 3.663, 23.281], [-3.743, 0.655, 23.409], [-6.86, 5.092, 23.341], [-0.86, 2.357, 23.334], [-5.587, 2.255, 24.31], [-1.956, 5.191, 24.605]]}}], "notes_on_the_results": {"notes": ["in cell 1 the two interfaces together are rich in the semiconductor's anions, as the search could choose among a face's endings and add atoms; a real contact with fewer to draw on could have another barrier", "in its cell the two crystals have mixed, so the interface isn't abrupt: the barrier there is that of the mixed layer found, and not of the contact's own crystal and face, and the interface energy includes the heat of that reaction, as far as this thin cell and short search let it go", "the search could add or remove atoms at the chemical potentials given, as if from a reservoir, and the interface energy includes what that gained; had the two crystals been their only source, with pure elements left over or the alloy's proportions shifted, the same cells would give −0.76 J/m², or less if those elements reacted in turn"]}, "run_times": ["structure search with the learned potential PET-MAD, 3 runs (86 to 159 atoms): 528 to 819 s each on 16 vCPUs (AMD EPYC, Intel Xeon).", "r²SCAN relaxation in our DFT code (86 atoms): 317 s on 16 vCPUs (AMD EPYC).", "r²SCAN single point in our DFT code (86 atoms): 420 s on 16 vCPUs (AMD EPYC)."]}